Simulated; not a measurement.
{"title": "SiH₂* → SiH* + H*, bridging neighbouring atoms of two dimers in one row (Si and Si) on Si(001)-2×1, with one P atom in the nearest like top site that isn't bonded to the site", "sort": "decomposition of an adsorbed fragment", "process": "epitaxy on Si from the vapour, or its doping, pretreatment or contamination", "equation": "SiH₂* → SiH* + H*", "surface": "Si(001)-2×1, with one P atom in the nearest like top site that isn't bonded to the site: rows of dimers, eight to a cell. It is clean but for the reacting site. The site is neighbouring atoms of two dimers in one row (Si and Si), which the group bridges. In the equation, * marks a group on the surface.", "series": [{"series": "decomposition of an adsorbed fragment, as a guest atom changes (reaction: SiH₂* → SiH* + H*; crystal: Si; face: (001)-2×1; cover of the other sites: none; bridging neighbouring atoms of two dimers in one row (Si and Si))", "what_changes": "a guest atom", "here": "with one P atom in the nearest like top site that isn't bonded to the site"}, {"series": "decomposition of an adsorbed fragment, as the site changes (reaction: SiH₂* → SiH* + H*; crystal: Si; face: (001)-2×1; cover of the other sites: none; a guest atom: with one P atom in the nearest like top site that isn't bonded to the site)", "what_changes": "the site", "here": "bridging neighbouring atoms of two dimers in one row (Si and Si)"}], "method": {"slab": "The slab has 7 atomic layers, and was built at the bulk's r²SCAN+rVV10 lattice constants. Its lowest two layers are held, as is the underside's ending of H. The top's reconstruction and cover were chosen, and weren't tested against others. For this record DFT relaxed all but the 64 held atoms of the slab's 147 (Si₁₁₂PH₃₄), in a periodic cell of 15.37 by 15.37 Å at 90° (2.36 nm²) that is 25 Å high.", "dft": "Plane-wave PAW DFT in our DFT code, with a cutoff of 510 eV (around which the plane waves fade out), the single k-point (0.25, 0.25), Gaussian smearing of 0.02 eV and a dipole correction. Structures were converged on r²SCAN+rVV10's own forces, to 0.03 eV/Å unless a doubt says otherwise, by our optimiser, in which a learned potential only chooses the next point. Each energy is then a single point with a search for lower electronic states, magnetic ones included. The values in HSE06-D3(BJ), rev-vdW-DF2 and RPBE are such single points on r²SCAN+rVV10's structures, and not those methods' own minima or saddles. RPBE has no dispersion term, so can put a state that dispersion binds, as it does a large adsorbed molecule, far too high.", "search": "Paths were searched with the potential PET-MAD (PET-MAD-S 1.6, learned from r²SCAN without spin), with D3(BJ) added. From 4 choices of reacting atoms it relaxed 100 poses with the bonds half made, tried to climb from 7 of them to saddles, and drove the bonds from 10 other starts, and found 16 paths, repeats included. The choices were of these sorts: the group's H moves to a surface Si atom that is bonded to its site; the group's H moves to a surface Si atom that is three or more bonds from its site. 4 of the lowest paths were then tried in DFT. The record gives one that runs downhill from the gas if there is one, and otherwise the lowest, preferring those without side reactions. Each saddle has a negative curvature in DFT, and was followed down on both sides. A lower path, or another reaction altogether, may exist.", "zero_point_terms": "They are harmonic, from the vibrations of 8 atoms at and around the reacting bonds, with all the others held. Each is for r²SCAN+rVV10's own states, and needn't suit a method whose value is between others.", "warnings": "The optimiser's points go through the program's interface for dynamics, which can warn of a trajectory's energy whenever the search jumps to an unrelated structure. A real change of electronic state at a given structure shows against its single point, and is then listed as a doubt."}, "known_errors": ["This sort of step missed our check against measurements. Against a barrier that we estimated from the measured lifetime of SiH₃ on Si(001) and an assumed prefactor, with zero-point terms added and the lowest of our mechanisms, r²SCAN+rVV10 was 0.34 eV too low (36% of its size). On the same structures the error was 0.34 eV (37%) in HSE06-D3(BJ), 0.53 eV (56%) in rev-vdW-DF2, 0.40 eV (43%) in RPBE.", "In 94 random steps of this kind, a second search with two to four times the tries found a path more than 0.1 eV lower, or one with no barrier, in 6, where barriers averaged 1.0 eV. Six slower ones hadn't ended, and neither search can find a mechanism that wasn't among its routes.", "On our structures, mostly of non-metals, VASP's single points repeated 133 of r²SCAN+rVV10's barriers to 0.008 eV on average (1% of their mean size), and 159 reaction energies to 0.012 eV (1%). A finer k-mesh moved such values by under 0.01 eV on average (under 1%), and by 0.17 eV at most.", "Energies are electronic ones, extrapolated to no smearing, with no zero-point, thermal or entropy terms and no spin–orbit coupling. They hold for this slab and coverage, and the slab's size wasn't varied for this case."], "doubts": ["Some of these results are doubtful; see the notes after them."], "reacting_bonds": {"site_and_mechanism": "the group's H moves to a surface Si atom that is bonded to its site", "bonds_to_form": ["H147–Si16"], "bonds_to_break": ["Si145–H147"]}, "outcome": "One saddle was found on the path.", "values": [{"quantity": "barrier", "definition": "The energy of the saddle less that of the surface before the step.", "eV": {"r²SCAN+rVV10": 1.04, "HSE06-D3(BJ)": 1.14, "rev-vdW-DF2": 0.88, "RPBE": 0.91}, "agreement": "The slab's 3 methods with dispersion span 0.26 eV, or 25% of r²SCAN+rVV10's value.", "zero_point_term_to_add_eV": {"r²SCAN+rVV10": -0.1}}, {"quantity": "reverse barrier", "definition": "The energy of the saddle less that of the path's end.", "eV": {"r²SCAN+rVV10": 0.93, "HSE06-D3(BJ)": 1.01, "rev-vdW-DF2": 0.75, "RPBE": 0.8}, "agreement": "The slab's 3 methods with dispersion span 0.26 eV, or 28% of r²SCAN+rVV10's value.", "zero_point_term_to_add_eV": {"r²SCAN+rVV10": -0.07}}, {"quantity": "reaction energy", "definition": "The energy of the path's end less that of the surface before the step. It's negative where the step releases energy. The product is the minimum in which this path ends, and may not be the lowest.", "eV": {"r²SCAN+rVV10": 0.1, "HSE06-D3(BJ)": 0.14, "rev-vdW-DF2": 0.13, "RPBE": 0.11}, "agreement": "The slab's 3 methods with dispersion agree on the sign, and span 0.04 eV. RPBE, without dispersion, has the same sign as r²SCAN+rVV10.", "zero_point_term_to_add_eV": {"r²SCAN+rVV10": -0.03}}, {"quantity": "reaction energy to the lowest product found", "definition": "The same equation's energy, to the lowest product of a separate search over sites and conformers, which a learned potential proposed and DFT relaxed. No path to that product was calculated. This case's series take this value. Its route or site, before it relaxed: the group's H moves to a surface Si atom that is bonded to its site. In it Si16 is bonded to H147, Si32, Si28 and Si15; Si145 is bonded to H146, Si11, Si15 and Si27; H147 is bonded to Si16.", "eV": {"r²SCAN+rVV10": -0.36, "HSE06-D3(BJ)": -0.34, "rev-vdW-DF2": -0.51, "RPBE": -0.42}, "agreement": "The slab's 3 methods with dispersion agree on the sign, and span 0.17 eV, or 47% of r²SCAN+rVV10's value. RPBE, without dispersion, has the same sign as r²SCAN+rVV10."}], "rate_constants": {"about": "log₁₀ of rates in s⁻¹ over one saddle at one site, by harmonic transition-state theory. Each takes its method's energies, and r²SCAN+rVV10's quantum vibrations of the atoms that the zero-point terms cover, with those under 50 cm⁻¹ raised to that. The spread is that of the methods with dispersion. It isn't the whole error, since tunnelling, other paths, anharmonic motion and the other atoms' entropy are left out. None is given where a barrier is too low for the theory, or from a molecule that the method binds by under 3kT. They haven't been checked against measurements, and aren't rates of growth or etching.", "tables": [{"of": "From the surface before the step over the saddle.", "rates": [{"celsius": 400, "log10_per_second": {"r²SCAN+rVV10": 6.0, "HSE06-D3(BJ)": 5.2, "rev-vdW-DF2": 7.2, "RPBE": 7.0}, "spread_in_decades": 2.0}, {"celsius": 600, "log10_per_second": {"r²SCAN+rVV10": 7.7, "HSE06-D3(BJ)": 7.1, "rev-vdW-DF2": 8.6, "RPBE": 8.4}, "spread_in_decades": 1.5}, {"celsius": 800, "log10_per_second": {"r²SCAN+rVV10": 8.8, "HSE06-D3(BJ)": 8.3, "rev-vdW-DF2": 9.5, "RPBE": 9.4}, "spread_in_decades": 1.2}, {"celsius": 1000, "log10_per_second": {"r²SCAN+rVV10": 9.5, "HSE06-D3(BJ)": 9.1, "rev-vdW-DF2": 10.1, "RPBE": 10.0}, "spread_in_decades": 1.0}]}, {"of": "Backwards from the path's end over the saddle.", "rates": [{"celsius": 400, "log10_per_second": {"r²SCAN+rVV10": 6.3, "HSE06-D3(BJ)": 5.8, "rev-vdW-DF2": 7.7, "RPBE": 7.3}, "spread_in_decades": 1.9}, {"celsius": 600, "log10_per_second": {"r²SCAN+rVV10": 7.8, "HSE06-D3(BJ)": 7.4, "rev-vdW-DF2": 8.9, "RPBE": 8.6}, "spread_in_decades": 1.5}, {"celsius": 800, "log10_per_second": {"r²SCAN+rVV10": 8.8, "HSE06-D3(BJ)": 8.4, "rev-vdW-DF2": 9.7, "RPBE": 9.4}, "spread_in_decades": 1.3}, {"celsius": 1000, "log10_per_second": {"r²SCAN+rVV10": 9.5, "HSE06-D3(BJ)": 9.2, "rev-vdW-DF2": 10.2, "RPBE": 10.0}, "spread_in_decades": 1.0}]}]}, "notes": ["HSE06-D3(BJ)'s values are less sure, since the program warned of the surface before the step, the saddle and the path's end (dispersion reference change)."], "states": {"about": "All of these are r²SCAN+rVV10's, unless a key names another method. An atom's number is its place in the cell, and a bonded neighbour is any atom within about 1.3 times the sum of the covalent radii, which at a saddle can be a mere contact. Energies count from the surface before the step, with any arriving gas far away. An imaginary wavenumber is from DFT's curvature along a direction that the optimiser's model gave, so its size is a lower limit. Stiff vibrations are the harmonic ones above 1300 cm⁻¹, of the atoms around the reacting bonds alone. Bader's charges are left out where their basins were doubtful, and on a slab with covalent bonds between like atoms, where their signs can mislead. Löwdin's are on another scale, and are too positive by the electrons that their orbitals miss, as their mean shows. Atoms' moments are Hirshfeld's. A slab's gap and edges are those of the whole thin slab at its k-points, surface states and underside included, so they aren't the material's own. Those points omit Γ, so they can overstate even the slab's gap, and serve only to compare states. The dipole is the whole cell's, and is positive where its positive end is on top.", "in_order": [{"state": "the surface before the step", "is": "a minimum", "energy_eV": 0.0, "lengths_Å": {"H147–Si16": 4.48, "Si145–H147": 1.49}, "stiff_vibrations_per_cm": [2150, 2173], "bonded_neighbours_Å": {"Si16": "Si28 2.33, Si32 2.34, Si15 2.39", "Si145": "H147 1.49, H146 1.49, Si11 2.41, Si15 2.41", "H147": "Si145 1.49"}, "loewdin_charges_e": {"Si16": 0.05, "Si145": 0.35, "H147": -0.06, "mean of all atoms": 0.04}, "moments_muB": {"cell": 1.0, "Si16": 0.56, "Si12": -0.54, "Si8": 0.53}, "gap_eV": {"r²SCAN+rVV10": 0.6, "HSE06-D3(BJ)": 0.95}, "band_edges_from_the_vacuum_eV": {"r²SCAN+rVV10": {"highest_filled": -5.21, "lowest_empty": -4.61}, "HSE06-D3(BJ)": {"highest_filled": -5.36, "lowest_empty": -4.41}}, "dipole_e_Å": -0.18}, {"state": "the path's start", "is": "a minimum", "energy_eV": 0.0, "lengths_Å": {"H147–Si16": 4.48, "Si145–H147": 1.49}}, {"state": "the saddle", "is": "a saddle", "energy_eV": 1.04, "lengths_Å": {"H147–Si16": 1.7, "Si145–H147": 1.87}, "angles_deg": {"Si145–H147–Si16": 111}, "imaginary_wavenumber_per_cm": 804, "stiff_vibrations_per_cm": [1307, 2120], "bonded_neighbours_Å": {"Si16": "H147 1.70, Si28 2.34, Si15 2.37, Si32 2.41", "Si145": "H146 1.50, H147 1.87, Si15 2.38, Si11 2.43", "H147": "Si16 1.70, Si145 1.87"}, "loewdin_charges_e": {"Si16": 0.12, "Si145": 0.34, "H147": -0.05, "mean of all atoms": 0.04}, "moments_muB": {"cell": 1.0, "Si8": 0.53, "Si12": -0.45, "Si145": 0.19, "Si16": 0.18}, "gap_eV": {"r²SCAN+rVV10": 0.4, "HSE06-D3(BJ)": 0.68}, "dipole_e_Å": -0.13}, {"state": "the path's end", "is": "a minimum", "energy_eV": 0.1, "lengths_Å": {"H147–Si16": 1.49, "Si145–H147": 4.01}, "stiff_vibrations_per_cm": [2116, 2164], "bonded_neighbours_Å": {"Si16": "H147 1.49, Si28 2.35, Si32 2.36, Si15 2.41", "Si145": "H146 1.50, Si15 2.38, Si11 2.39", "H147": "Si16 1.49"}, "loewdin_charges_e": {"Si16": 0.17, "Si145": 0.2, "H147": -0.04, "mean of all atoms": 0.04}, "moments_muB": {"cell": 1.0, "Si145": 0.66, "Si12": 0.59, "Si8": -0.53}, "gap_eV": {"r²SCAN+rVV10": 0.64, "HSE06-D3(BJ)": 1.0}, "dipole_e_Å": -0.19}]}, "structures": {"about": "Positions in Å of the reacting groups and the atoms that hold them, with the vacuum along +z. The slab is periodic in its plane, so two bonded atoms may be printed a cell apart. The minima and saddles are r²SCAN+rVV10's.", "the path's start": "Si11 8.37 7.84 14.97; Si15 8.35 11.32 14.99; Si16 10.74 11.46 14.93; Si28 11.46 9.61 13.71; Si32 11.42 13.39 13.81; Si145 7.61 9.57 16.49; H146 6.12 9.56 16.40; H147 7.99 9.56 17.93", "the saddle": "Si11 8.44 7.85 15.00; Si15 8.30 11.39 14.89; Si16 10.66 11.38 14.97; Si28 11.44 9.61 13.65; Si32 11.45 13.38 13.88; Si145 8.79 9.72 16.52; H146 8.66 9.75 18.01; H147 10.50 10.46 16.39", "the path's end": "Si11 8.37 7.84 14.95; Si15 8.36 11.32 14.98; Si16 10.76 11.46 14.99; Si28 11.44 9.62 13.71; Si32 11.41 13.39 13.80; Si145 7.77 9.57 16.49; H146 8.23 9.56 17.92; H147 11.32 11.43 16.37"}, "notes_on_the_results": {"doubts": ["The program warned of the lowest product in HSE06-D3(BJ) (dispersion reference change).", "The single point of the path's end has a force of 0.14 eV/Å, where the run that made its structure had 0.02."]}, "run_times": ["relaxations with the learned potential PET-MAD and D3(BJ) (147 atoms): 42 s on 8 vCPUs (AMD EPYC).", "r²SCAN+rVV10 relaxation in our DFT code, with the learned potential PET-MAD choosing the steps, 7 runs (147 to 149 atoms): 155 to 625 s each on 16 vCPUs (AMD EPYC, Intel Xeon).", "r²SCAN+rVV10 single point in our DFT code, with a search for lower electronic states, 9 runs (147 atoms): 240 to 732 s each on 16 vCPUs (AMD EPYC, Intel Xeon).", "search for the step's paths with the learned potential PET-MAD and D3(BJ) (147 atoms): 511 s on 16 vCPUs (Intel Xeon).", "r²SCAN+rVV10 search for saddles and their ends in our DFT code, with the learned potential PET-MAD choosing the steps (147 atoms): 2,409 s on 16 vCPUs (AMD EPYC).", "rev-vdW-DF2 single point in our DFT code, with a search for lower electronic states, 2 runs (147 atoms): 135 to 180 s each on 16 vCPUs (AMD EPYC).", "RPBE single point in our DFT code, with a search for lower electronic states, 2 runs (147 atoms): 91 to 150 s each on 16 vCPUs (AMD EPYC).", "HSE06-D3(BJ) single point in our DFT code, with a search for lower electronic states (147 atoms): 24 s on one H200.", "rev-vdW-DF2 single points on 2 structures in our DFT code, with a search for lower electronic states (147 atoms): 447 s on 16 vCPUs (Intel Xeon).", "RPBE single points on 2 structures in our DFT code, with a search for lower electronic states (147 atoms): 368 s on 16 vCPUs (Intel Xeon).", "HSE06-D3(BJ) single points on 2 structures in our DFT code, with a search for lower electronic states (147 atoms): 40 s on one H200.", "r²SCAN+rVV10 force constants by finite differences in our DFT code, 3 runs (147 atoms): 1,249 to 2,544 s each on 16 vCPUs (AMD EPYC).", "search for the lowest product with the learned potential PET-MAD and D3(BJ) (147 atoms): 315 s on 16 vCPUs (AMD EPYC).", "HSE06-D3(BJ) single point in our DFT code, with a search for lower electronic states (147 atoms): 1,235 s on 16 vCPUs (Intel Xeon)."]}